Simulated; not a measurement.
{"formula": "Hf3Zr4TaN8", "space_group": "R-3m", "property": "relaxed structure and formation energy", "method": {"name": "r²SCAN", "program": "dft", "known_error": "On compounds other than oxides and halides in our tests, it missed measured formation enthalpies by 0.06 eV per atom and volumes by 1.6% on average. Its competing phases and elements may have used any of our builds. Put on one zero, their energies agreed within 0.13 meV per atom in nine of ten, but about one magnetic run in fifty ended in another state."}, "notes": ["A learned potential took the relaxation's first steps, and DFT finished it. No distortion of lower symmetry was looked for, except any that an order of spins or orbitals brings, so the crystal may be unstable against one.", "The values with spin–orbit coupling rest on a further run, with no atom moved. All the others leave it out.", "The hull is built from a list of measured and predicted phases of these elements, in the same method. Most of those were relaxed by a learned potential and then loosely by DFT, which in a few left the potential's cell as it was.", "In our tests the cohesive energies of 22 transition metals missed by 0.4 eV per atom on average, and a compound carries its elements' errors in proportion.", "The states at the Fermi level are averaged over about 0.1 eV.", "A label such as Zr1 counts that element's sites, in the structure's order.", "The formation energy is relative to hcp Hf, ω-Zr (lower in r²SCAN than its usual form), bcc Ta and N₂ molecules.", "Our list of phases has no other structure of this formula, so none was compared."], "values": {"formation_energy_eV_per_atom": -1.807, "energy_above_hull_meV_per_atom": 84, "cohesive_energy_eV_per_atom": 7.31, "band_gap_eV": 0.0, "states_at_fermi_level_per_eV_per_atom": 0.33, "unenhanced_sommerfeld_coefficient_mJ_per_K2_per_mol_of_atoms": 0.78, "density_g_per_cm3": 10.6, "volume_Å3_per_atom": 11.69, "magnetic_order": "none", "formation_energy_with_spin_orbit_eV_per_atom": -1.804, "band_gap_with_spin_orbit_eV": 0.0, "states_at_fermi_level_with_spin_orbit_per_eV_per_atom": 0.33, "dimensions_of_bonding": 3, "is_polar": false, "nearest_neighbours_Å": {"Ta–N": 2.23, "Hf–N": 2.24, "Zr–N": 2.3}, "neighbours": {"Hf": "6 N at 2.24 Å, 4 Hf at 3.20 Å, 2 Ta at 3.20 Å and 6 Zr at 3.21 Å [HfN₆ octahedron]", "Zr1": "6 N at 2.31 Å, 6 Zr at 3.20 Å and 6 Hf at 3.21 Å [ZrN₆ octahedron]", "Zr2": "6 N at 2.30 Å, 6 Zr at 3.20 Å, 4 Hf at 3.21 Å and 2 Ta at 3.21 Å [ZrN₆ octahedron]", "Ta": "6 N at 2.23 Å, 6 Hf at 3.20 Å and 6 Zr at 3.21 Å [TaN₆ octahedron]", "N1": "3 Hf at 2.24 Å and 3 Zr at 2.30 Å", "N2": "1 Ta at 2.23 Å, 2 Hf at 2.24 Å and 3 Zr (2 at 2.30 and 1 at 2.31 Å)"}, "lowest_mixture_of_other_formulas": [{"formula": "HfZrN2", "space_group": "P6_3/mmc", "share_of_atoms": 0.75, "formation_energy_eV_per_atom": -1.97, "structure_is_from": "Alexandria"}, {"formula": "TaN", "space_group": "P-62m", "share_of_atoms": 0.125, "formation_energy_eV_per_atom": -1.359, "structure_is_from": "the Materials Project"}, {"formula": "ZrN", "space_group": "P6_3/mmc", "share_of_atoms": 0.125, "formation_energy_eV_per_atom": -1.953, "structure_is_from": "our own calculations"}], "energy_above_that_mixture_meV_per_atom": 84}, "structure": {"cell": {"a": 6.409, "c": 15.767}, "sites": [["Hf", "9d", 0.5, 0, 0.5], ["Zr", "3a", 0, 0, 0], ["Zr", "9e", 0.5, 0, 0], ["Ta", "3b", 0, 0, 0.5], ["N", "6c", 0, 0, 0.2463], ["N", "18h", 0.1659, 0.8341, 0.5794]], "relaxed_in": "r²SCAN", "before_relaxation": {"source": "a calculated one from the Alexandria database", "space_group": "R-3m", "cell": {"a": 6.434, "c": 15.9}, "sites": [["Hf", "9d", 0.5, 0, 0.5], ["Zr", "3a", 0, 0, 0], ["Zr", "9e", 0.5, 0, 0], ["Ta", "3b", 0, 0, 0.5], ["N", "6c", 0, 0, 0.245], ["N", "18h", 0.1659, 0.8341, 0.578]]}}, "notes_on_the_results": {"notes": ["Through its 6 N, Hf shares edges with 4 Hf, 6 Zr and 2 Ta, and corners with 6 Zr. Through its 6 N, Zr1 shares edges with 6 Hf and 6 Zr, and corners with 6 Ta. Through its 6 N, Zr2 shares edges with 4 Hf, 6 Zr and 2 Ta, and corners with 6 Hf. Through its 6 N, Ta shares edges with 6 Hf and 6 Zr, and corners with 6 Zr.", "The ZrN in the mixture lies 16 meV per atom below a measured form, which is in space group Fm-3m (COD 1538058).", "No lower state came from starting with parallel spins."]}, "run_times": {"relaxation_and_ground_state": ["The learned potential PET-MAD, first guess at the structure, which DFT may not use (16 atoms): 9 s on 4 vCPUs (AMD EPYC).", "r²SCAN single point, 4 runs (16 atoms): from 12 s (6×6×6 k-mesh, light settings) to 20 s (4×4×4 k-mesh, spin-polarised) on 4 vCPUs (AMD EPYC), summing to 68 s.", "r²SCAN single point (16 atoms, 11×11×11 k-mesh): 14 s on 16 vCPUs (AMD EPYC).", "r²SCAN relaxation (16 atoms, 6×6×6 k-mesh, 5 steps): 10 s on 16 vCPUs (AMD EPYC).", "r²SCAN single point with band energies (16 atoms, 6×6×6 k-mesh, bands at 116 k-points): 11 s on 16 vCPUs (AMD EPYC).", "r²SCAN single point with density of states (16 atoms, 100 k-points, 800-point k-mesh for the density of states): 11 s on 16 vCPUs (AMD EPYC).", "r²SCAN+SOC single point with density of states (16 atoms, 100 k-points, 800-point k-mesh for the density of states): 27 s on 16 vCPUs (AMD EPYC).", "Together these used 25 vCPU-minutes."]}}